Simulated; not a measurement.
{"formula": "Cs2NiCl6", "space_group": "Fm-3m", "property": "electric field gradients and quadrupole couplings", "method": {"name": "r²SCAN+U+rVV10 (U = 2.4 eV on Ni)", "program": "dft", "known_error": "In our tests on 74 crystals, none a known magnet or with a U, 83 quadrupole couplings lay typically 10% from the measured ones, but small ones can be far off, and in four salts with nearly degenerate d orbitals Fe's Mössbauer splittings were mostly 1.6 to 3 times too large."}, "notes": ["The gradients are for atoms at rest. Vzz is the tensor's principal value of largest size. A coupling is the size of eQVzz/h, for the isotope's tabulated quadrupole moment Q (Stone, IAEA, INDC(NDS)-0833, 2021).", "The remaining notes are on the crystal's structure and ground state.", "In a compound of low-spin Fe, Co or Ni without moments, the gap in r²SCAN+U+rVV10 can be too wide as well as too narrow."], "values": {"sites": {"Cs": {"Vzz_1e21_V_per_m2": 0.0}, "Ni": {"Vzz_1e21_V_per_m2": 0.0}, "Cl": {"Vzz_1e21_V_per_m2": 27.7, "asymmetry": 0.0, "Vzz_axis": "along ⟨100⟩ (towards a neighbouring Ni)", "isotope": "35Cl", "quadrupole_coupling_size_MHz": 54.7, "highest_NQR_line_MHz": 27.4}}}, "structure": {"cell": {"a": 10.038}, "sites": [["Cs", "8c", 0.25, 0.25, 0.25], ["Ni", "4a", 0, 0, 0], ["Cl", "24e", 0.223, 0, 0]], "relaxed_in": "r²SCAN+U+rVV10 (U = 2.4 eV on Ni)", "starting_structure": "a calculated one from the Alexandria database"}, "ground_state": {"method": "r²SCAN+U+rVV10", "program": "dft", "energy_above_hull_meV_per_atom": 89, "magnetic_order": "none"}, "notes_on_the_results": {"notes": ["Among the atoms of Cl, Vzz lies along 3 different directions.", "By Löwdin's projections, Cl's p orbital along the axis of Vzz holds 1.51 electrons, and the two across it 1.90 each on average. These counts move charge from anions to cations, so they compare only between sites with like neighbours, and to about 0.03 electron. In our tests such counts followed large changes of a gradient, but not always those of about 10%."]}, "run_times": {"this_property": ["r²SCAN+U+rVV10 single point with electric field gradients (9 atoms, 6×6×6 k-mesh): 25 s on 4 vCPUs (Intel Xeon).", "r²SCAN+U+rVV10 single point (9 atoms, 6×6×6 k-mesh): 24 s on 4 vCPUs (Intel Xeon).", "Together these used 3.3 vCPU-minutes."]}}